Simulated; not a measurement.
{"formula": "SrAgSb", "space_group": "P6_3/mmc", "property": "relaxed structure and formation energy", "method": {"name": "r²SCAN+rVV10", "program": "dft", "known_error": "On compounds with a large volume per atom in our tests, it missed measured formation enthalpies by 0.06 eV per atom and volumes by 1.7% on average. Its competing phases and elements may have used one too. Put on one zero, their energies agreed within 0.13 meV per atom in nine of ten, but about one magnetic run in fifty ended in another state."}, "notes": ["A learned potential took the relaxation's first steps, and DFT finished it. No distortion of lower symmetry was looked for, except any that an order of spins or orbitals brings, so the crystal may be unstable against one.", "The values with spin–orbit coupling rest on a further run, with no atom moved. All the others leave it out.", "The hull is built from a list of measured and predicted phases of these elements, in the same method. Most of those were relaxed by a learned potential and then loosely by DFT, which in a few left the potential's cell as it was.", "In our tests the cohesive energies of 22 transition metals missed by 0.4 eV per atom on average, and a compound carries its elements' errors in proportion.", "With spin–orbit coupling a gap in r²SCAN+rVV10 is usually too narrow, so it needn't be nearer the real one than the gap without."], "caution": "Some of these results are doubtful; see the notes after them.", "values": {"formation_energy_eV_per_atom": -0.87, "energy_above_hull_meV_per_atom": 0, "cohesive_energy_eV_per_atom": 3.51, "band_gap_eV": 0.2, "gap_is_direct": false, "least_direct_gap_eV": 0.69, "density_g_per_cm3": 6.27, "volume_Å3_per_atom": 28.01, "magnetic_order": "none", "formation_energy_with_spin_orbit_eV_per_atom": -0.87, "band_gap_with_spin_orbit_eV": 0.0, "dimensions_of_bonding": 3, "is_polar": false, "nearest_neighbours_Å": {"Ag–Sb": 2.75, "Sr–Ag": 3.48}, "neighbours": {"Sr": "6 Ag at 3.48 Å and 6 Sb at 3.48 Å", "Ag": "3 Sb at 2.75 Å and 6 Sr at 3.48 Å", "Sb": "3 Ag at 2.75 Å and 6 Sr at 3.48 Å"}, "lowest_mixture_of_other_formulas": [{"formula": "SrSb", "space_group": "P-62m", "share_of_atoms": 0.667, "formation_energy_eV_per_atom": -1.161, "structure_is_by_analogy": true}, {"formula": "Ag", "share_of_atoms": 0.333}], "energy_above_that_mixture_meV_per_atom": -96}, "measured": ["Measured: volume 27.93 Å³/atom (diffraction)."], "structure": {"cell": {"a": 4.762, "c": 8.556}, "sites": [["Sr", "2a", 0, 0, 0], ["Ag", "2c", "1/3", "2/3", 0.25], ["Sb", "2d", "1/3", "2/3", 0.75]], "relaxed_in": "r²SCAN+rVV10", "before_relaxation": {"source": "a calculated one from the Open Quantum Materials Database", "space_group": "P6_3/mmc", "cell": {"a": 4.79, "c": 8.684}, "sites": [["Sr", "2a", 0, 0, 0], ["Ag", "2c", "1/3", "2/3", 0.25], ["Sb", "2d", "1/3", "2/3", 0.75]]}}, "notes_on_the_results": {"notes": ["With a gap as narrow as this crystal's, r²SCAN+rVV10 can put the wrong valley lowest, as it does in Ge.", "The formation energy is relative to fcc Sr (ferromagnetic in r²SCAN+rVV10, unlike the real metal; the moments lower it by about 8 meV per atom), fcc Ag and rhombohedral Sb.", "Learned potentials relaxed some other structures of this formula and put them higher, and DFT didn't calculate them, so one may still be lower.", "No moments survive from a start with parallel spins.", "The band gap is indirect, from Γ to M. The least direct gap lies at Γ.", "With spin–orbit coupling any gap is at most 0.04 eV.", "In r²SCAN+rVV10, a gap as narrow as this crystal's is often half the real one, or less."]}, "run_times": {"relaxation_and_ground_state": ["The learned potential PET-MAD, first guess at the structure, which DFT may not use (6 atoms): 9 s on 4 vCPUs (Intel Xeon).", "r²SCAN+rVV10 single point, 6 runs (6 atoms): from 4 s (81 k-points, light settings) to 12 s (384 k-points) on 4 vCPUs (AMD EPYC), summing to 44 s.", "r²SCAN+rVV10 relaxation (6 atoms, 144 k-points, 5 steps): 10 s on 4 vCPUs (AMD EPYC).", "r²SCAN+rVV10 single point with band energies, 2 runs (6 atoms, 196 k-points): 9 s (bands at 18 k-points) and 11 s (bands at 88 k-points) on 4 vCPUs (AMD EPYC).", "r²SCAN+rVV10+SOC single point with band energies (6 atoms, 81 k-points, bands at 9 k-points): 14 s on 4 vCPUs (AMD EPYC).", "Together these used 6.5 vCPU-minutes."]}}